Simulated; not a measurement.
{"material": "amorphous GeO₂ on InP", "family": "amorphous insulators on silicon, germanium and other cubic channels", "design": {"channel": "InP", "host": "Ge", "guest": null, "share": 0.2, "nitrogen": 0}, "what": "one periodic stack of amorphous GeO₂ and InP(001), with two interfaces", "formula": "In48Ge53O118P40", "method": "A stack is periodic, with two abrupt interfaces on InP(001), and has no native oxide, interlayer, hydrogen or fixed charge. Both of the channel's faces end in In. The insulator has just enough extra anions to take the electrons of the faces' cut bonds. The insulator was melted and quenched between the faces by the learned potential PET-MAD, with every mass set to 25 u, under restraints that keep the channel whole, its back bonds free of anions, the anions apart and the film unpolarised. Then r²SCAN relaxed it for up to about eight steps at one k-point, with the channel's inner planes held, and lined up the two sides by the potentials at their atoms. The insulator's edges are medians over 6 cells of the glass alone, which PET-MAD quenched and r²SCAN relaxed. They are from PBE0 with 1/ε∞ of exact exchange, in one snapshot of PET-MAD's zero-point and 300 K vibrations. The channel's edges are HSE06's at r²SCAN's lattice, with the valence edge raised as spin–orbit coupling raises r²SCAN's. The code is our DFT code, but for the channel's lattice and spin–orbit shift and the glass's ε∞, which are VASP's.", "check_against_measurements": {"summary": "This method failed its check, against internal photoemission from one group on 12 channels and photoemission from seven groups on silicon. Between channels, a change in the insulator's conduction edge over the channel's valence edge was 0.68 eV off (root mean square), where 0.5 was allowed and predicting no change gives 0.70. A change of insulator was 0.69 eV off for electrons, against 0.64, and 0.87 for holes, against 0.92. Without silica, both were about twice as far off as predicting no change. Against internal photoemission, the conduction edges of insulators other than silica lay 0.5 eV too low on silicon, on average, and 0.5 eV too high on germanium. Barriers for holes were 0.7 eV too high on average, and Al₂O₃'s and HfO₂'s on silicon 0.9 to 2.3 eV too high. Nine of the alloy channels weren't compared, SiGe among them. The channel's gap, which the barrier for electrons subtracts, is unchecked, as are the density, the permittivity and the bonds.", "properties": {}}, "caveats": ["The potential feels no long-range field, and it sets where the ions near the interface end up, and so the interface's dipole. Melting eight pairs again in r²SCAN moved their mean barriers by up to 0.7 eV, and the standard errors leave that out.", "A stack has a gap if r²SCAN gives it over 0.3 eV at its one k-point. The others are averaged in, and the mean is unsound if they are the majority.", "By our own rule, a cell is partly crystallised if its cations' strongest Bragg peak is over half a perfect crystal's. Glassy ones have 0.15 to 0.4 of it, and some lie between.", "The hybrid's gaps of these glasses can miss those of real films by about 2 eV either way. Silica's is 9.9 eV against a measured 8.9 (Afanas'ev and Stesmans, 2000)."], "this_stack": {"electron_barrier_ev": 1.498, "hole_barrier_ev": 3.817, "r2scan_gap_at_one_k_point_ev": 1.756}, "mean_of_all_stacks": {"electron_barrier_ev": 1.471, "hole_barrier_ev": 3.845, "percent_with_a_gap": 70.0}, "partly_crystallised": false, "strongest_bragg_peak_of_the_cations": 0.154, "mean_atom_of_the_channel_faces": {"bonds_to_insulator_anions": 2.688, "bonds_to_insulator_cations": 0.375, "bonds_along_the_face": 0.0, "share_with_under_four_bonds": 0.0}, "largest_force_left_ev_angstrom": 0.246, "quench_ps": 13.8, "structure_from_learned_potential": {"lattice_angstrom": [[11.81, 0.0, 0.0], [0.0, 11.81, 0.0], [0.0, 0.0, 36.448]], "sites_fractional": [["In", 0.0125, 0.9807, 0.4014], ["In", 0.2427, 0.2671, 0.4006], ["In", 0.9912, 0.4996, 0.3932], ["In", 0.2652, 0.7452, 0.4164], ["In", 0.517, 0.0197, 0.4061], ["In", 0.7681, 0.237, 0.4022], ["In", 0.5229, 0.5025, 0.4063], ["In", 0.7362, 0.7654, 0.4086], ["P", 0.1269, 0.3826, 0.3566], ["P", 0.3739, 0.1306, 0.3674], ["P", 0.1472, 0.8622, 0.3659], ["P", 0.3874, 0.6295, 0.3688], ["P", 0.6358, 0.3681, 0.3655], ["P", 0.8913, 0.1149, 0.3623], ["P", 0.6191, 0.8814, 0.3642], ["P", 0.8631, 0.6386, 0.3631], ["In", 0.0002, 0.2492, 0.3219], ["In", 0.2529, 0.001, 0.3252], ["In", 0.0045, 0.7527, 0.325], ["In", 0.2627, 0.5122, 0.324], ["In", 0.5009, 0.2514, 0.3248], ["In", 0.7521, 0.9994, 0.3242], ["In", 0.4998, 0.7519, 0.3245], ["In", 0.7503, 0.5019, 0.3239], ["P", 0.125, 0.125, 0.2835], ["P", 0.375, 0.375, 0.2835], ["P", 0.125, 0.625, 0.2835], ["P", 0.375, 0.875, 0.2835], ["P", 0.625, 0.125, 0.2835], ["P", 0.875, 0.375, 0.2835], ["P", 0.625, 0.625, 0.2835], ["P", 0.875, 0.875, 0.2835], ["In", 0.0, 0.0, 0.243], ["In", 0.25, 0.25, 0.243], ["In", 0.0, 0.5, 0.243], ["In", 0.25, 0.75, 0.243], ["In", 0.5, 0.0, 0.243], ["In", 0.75, 0.25, 0.243], ["In", 0.5, 0.5, 0.243], ["In", 0.75, 0.75, 0.243], ["P", 0.125, 0.375, 0.2025], ["P", 0.375, 0.125, 0.2025], ["P", 0.125, 0.875, 0.2025], ["P", 0.375, 0.625, 0.2025], ["P", 0.625, 0.375, 0.2025], ["P", 0.875, 0.125, 0.2025], ["P", 0.625, 0.875, 0.2025], ["P", 0.875, 0.625, 0.2025], ["In", 0.0, 0.25, 0.162], ["In", 0.25, 0.0, 0.162], ["In", 0.0, 0.75, 0.162], ["In", 0.25, 0.5, 0.162], ["In", 0.5, 0.25, 0.162], ["In", 0.75, 0.0, 0.162], ["In", 0.5, 0.75, 0.162], ["In", 0.75, 0.5, 0.162], ["P", 0.125, 0.125, 0.1215], ["P", 0.375, 0.375, 0.1215], ["P", 0.125, 0.625, 0.1215], ["P", 0.375, 0.875, 0.1215], ["P", 0.625, 0.125, 0.1215], ["P", 0.875, 0.375, 0.1215], ["P", 0.625, 0.625, 0.1215], ["P", 0.875, 0.875, 0.1215], ["In", 0.0, 0.9977, 0.0811], ["In", 0.2591, 0.2414, 0.0813], ["In", 0.0006, 0.4978, 0.0794], ["In", 0.252, 0.7492, 0.0811], ["In", 0.5036, 0.9979, 0.081], ["In", 0.7577, 0.2464, 0.0806], ["In", 0.5073, 0.4968, 0.0808], ["In", 0.7557, 0.7418, 0.0789], ["P", 0.1296, 0.3646, 0.0437], ["P", 0.3942, 0.13, 0.0406], ["P", 0.1229, 0.8691, 0.0405], ["P", 0.3876, 0.631, 0.0399], ["P", 0.6459, 0.3854, 0.0413], ["P", 0.888, 0.1276, 0.0399], ["P", 0.6312, 0.8732, 0.0399], ["P", 0.8713, 0.6121, 0.0346], ["In", 0.0196, 0.2485, 0.9942], ["In", 0.2451, 0.0121, 0.0075], ["In", 0.0205, 0.7198, 0.9999], ["In", 0.2714, 0.4827, 0.0091], ["In", 0.5425, 0.2553, 0.9989], ["In", 0.7557, 0.005, 0.0024], ["In", 0.492, 0.7714, 0.9981], ["In", 0.7725, 0.4645, 0.9856], ["O", 0.8661, 0.869, 0.823], ["O", 0.6978, 0.4996, 0.8048], ["Ge", 0.657, 0.0889, 0.4786], ["O", 0.1854, 0.1877, 0.8134], ["O", 0.2741, 0.2414, 0.9226], ["O", 0.5222, 0.4341, 0.6582], ["Ge", 0.7259, 0.7748, 0.5014], ["O", 0.4306, 0.2282, 0.6348], ["Ge", 0.1261, 0.1743, 0.568], ["O", 0.8594, 0.3518, 0.6733], ["O", 0.0987, 0.6585, 0.423], ["O", 0.2288, 0.1964, 0.6017], ["Ge", 0.2712, 0.5998, 0.5012], ["O", 0.8522, 0.6964, 0.5796], ["O", 0.7833, 0.1192, 0.9266], ["Ge", 0.0295, 0.7731, 0.7788], ["Ge", 0.7624, 0.5539, 0.4648], ["O", 0.5284, 0.8641, 0.7293], ["O", 0.5848, 0.7714, 0.8667], ["O", 0.1123, 0.5674, 0.9864], ["O", 0.1969, 0.5973, 0.8327], ["O", 0.1179, 0.4121, 0.7941], ["Ge", 0.9757, 0.5817, 0.7498], ["O", 0.7265, 0.9361, 0.7666], ["O", 0.6248, 0.1061, 0.9759], ["Ge", 0.3778, 0.9185, 0.6187], ["Ge", 0.0533, 0.591, 0.4628], ["Ge", 0.0171, 0.3119, 0.4527], ["Ge", 0.4995, 0.7221, 0.8308], ["Ge", 0.3568, 0.7869, 0.5496], ["O", 0.4209, 0.8009, 0.5925], ["Ge", 0.8107, 0.4782, 0.8932], ["Ge", 0.8785, 0.5538, 0.5875], ["O", 0.0141, 0.2677, 0.5739], ["O", 0.7326, 0.7363, 0.728], ["O", 0.2923, 0.4513, 0.5009], ["O", 0.8659, 0.8833, 0.42], ["Ge", 0.9618, 0.8627, 0.8579], ["O", 0.5591, 0.7288, 0.948], ["O", 0.4379, 0.8268, 0.5114], ["Ge", 0.237, 0.2217, 0.8581], ["Ge", 0.3587, 0.9534, 0.9367], ["Ge", 0.9339, 0.3389, 0.5412], ["O", 0.0697, 0.3479, 0.9479], ["O", 0.9113, 0.4628, 0.7682], ["O", 0.6676, 0.9695, 0.6785], ["Ge", 0.8889, 0.496, 0.6692], ["O", 0.2686, 0.481, 0.9467], ["O", 0.6274, 0.2856, 0.6016], ["O", 0.2182, 0.9956, 0.9393], ["O", 0.3243, 0.0298, 0.5023], ["O", 0.2306, 0.9221, 0.6241], ["O", 0.0096, 0.1242, 0.9429], ["O", 0.078, 0.0355, 0.5718], ["O", 0.3632, 0.8928, 0.4353], ["Ge", 0.7063, 0.9597, 0.5577], ["O", 0.1162, 0.2168, 0.4365], ["Ge", 0.4951, 0.4589, 0.7048], ["O", 0.5309, 0.0067, 0.4643], ["Ge", 0.3492, 0.356, 0.9389], ["O", 0.8869, 0.088, 0.7948], ["Ge", 0.9052, 0.0277, 0.9295], ["O", 0.862, 0.934, 0.9631], ["O", 0.9051, 0.585, 0.4542], ["O", 0.1748, 0.1592, 0.9832], ["O", 0.2491, 0.282, 0.7442], ["O", 0.1458, 0.1355, 0.8835], ["O", 0.6657, 0.9987, 0.6026], ["O", 0.3591, 0.242, 0.4725], ["O", 0.3512, 0.4345, 0.7961], ["O", 0.0585, 0.7835, 0.9499], ["Ge", 0.835, 0.4445, 0.8094], ["O", 0.802, 0.1936, 0.7302], ["O", 0.7697, 0.5831, 0.6662], ["Ge", 0.1467, 0.9114, 0.5847], ["Ge", 0.6429, 0.8184, 0.756], ["Ge", 0.0735, 0.7101, 0.9102], ["Ge", 0.3533, 0.3846, 0.7507], ["O", 0.4321, 0.9233, 0.6624], ["O", 0.8393, 0.5341, 0.9367], ["O", 0.6789, 0.5911, 0.4265], ["O", 0.957, 0.5201, 0.627], ["O", 0.7442, 0.4924, 0.5938], ["Ge", 0.6024, 0.484, 0.8414], ["O", 0.9068, 0.341, 0.4205], ["O", 0.8689, 0.8239, 0.497], ["O", 0.9691, 0.2949, 0.4971], ["O", 0.955, 0.9779, 0.8866], ["O", 0.3828, 0.1854, 0.8568], ["Ge", 0.229, 0.458, 0.8224], ["O", 0.4134, 0.0322, 0.5903], ["O", 0.89, 0.495, 0.8515], ["O", 0.0238, 0.9861, 0.4578], ["O", 0.3471, 0.4036, 0.4196], ["Ge", 0.8834, 0.214, 0.7696], ["O", 0.6675, 0.8124, 0.4596], ["Ge", 0.5501, 0.817, 0.9105], ["O", 0.9581, 0.7356, 0.8801], ["O", 0.0434, 0.8124, 0.5946], ["O", 0.3696, 0.8927, 0.9811], ["O", 0.6474, 0.0539, 0.5273], ["O", 0.4865, 0.5762, 0.8362], ["O", 0.6641, 0.8236, 0.542], ["O", 0.941, 0.4865, 0.5488], ["Ge", 0.3697, 0.3882, 0.4664], ["O", 0.6545, 0.1262, 0.4268], ["O", 0.9069, 0.6869, 0.7778], ["O", 0.3539, 0.4958, 0.7172], ["O", 0.3993, 0.3535, 0.9841], ["O", 0.8035, 0.0564, 0.4749], ["O", 0.7454, 0.4087, 0.4726], ["O", 0.5931, 0.558, 0.7196], ["O", 0.0217, 0.233, 0.7534], ["O", 0.8179, 0.3291, 0.8965], ["O", 0.848, 0.8761, 0.6365], ["Ge", 0.2259, 0.7365, 0.8425], ["Ge", 0.7864, 0.2263, 0.6838], ["Ge", 0.5555, 0.874, 0.6823], ["O", 0.6714, 0.5203, 0.8823], ["O", 0.4071, 0.86, 0.9038], ["Ge", 0.4083, 0.9314, 0.4794], ["O", 0.4409, 0.0762, 0.935], ["O", 0.8541, 0.9397, 0.5636], ["O", 0.5583, 0.343, 0.84], ["O", 0.9859, 0.901, 0.759], ["Ge", 0.8982, 0.831, 0.5933], ["O", 0.6539, 0.3353, 0.9556], ["O", 0.329, 0.6431, 0.5426], ["Ge", 0.1415, 0.273, 0.7772], ["O", 0.1941, 0.7687, 0.8877], ["O", 0.0777, 0.5629, 0.9076], ["O", 0.359, 0.7784, 0.8269], ["O", 0.7927, 0.2968, 0.5469], ["Ge", 0.691, 0.3761, 0.5708], ["O", 0.8306, 0.2966, 0.8054], ["O", 0.8313, 0.1179, 0.6535], ["O", 0.4541, 0.374, 0.9062], ["O", 0.5146, 0.4353, 0.4651], ["O", 0.106, 0.6649, 0.7559], ["O", 0.8575, 0.3045, 0.9766], ["O", 0.2283, 0.8609, 0.5481], ["Ge", 0.8631, 0.9512, 0.7823], ["O", 0.5935, 0.4176, 0.537], ["Ge", 0.4932, 0.2667, 0.8749], ["O", 0.2308, 0.3734, 0.8619], ["Ge", 0.3222, 0.1722, 0.5133], ["Ge", 0.5577, 0.2978, 0.6433], ["O", 0.1819, 0.2024, 0.5244], ["O", 0.5996, 0.2241, 0.4884], ["O", 0.3259, 0.6519, 0.4609], ["O", 0.1208, 0.6218, 0.5036], ["Ge", 0.1626, 0.1395, 0.9328], ["O", 0.0969, 0.8132, 0.8228], ["O", 0.5904, 0.7393, 0.6648], ["Ge", 0.8879, 0.9362, 0.466], ["Ge", 0.6724, 0.6521, 0.6934], ["Ge", 0.3742, 0.1741, 0.5946], ["O", 0.4904, 0.3419, 0.736], ["O", 0.0843, 0.4486, 0.4479], ["Ge", 0.7569, 0.9935, 0.6413], ["Ge", 0.7752, 0.2668, 0.9373], ["O", 0.5992, 0.1803, 0.8947], ["O", 0.6396, 0.2382, 0.6778], ["O", 0.7284, 0.6252, 0.505], ["O", 0.6352, 0.9386, 0.9179], ["O", 0.4066, 0.2224, 0.5498], ["Ge", 0.6192, 0.3649, 0.4935], ["Ge", 0.591, 0.0757, 0.9289], ["O", 0.5825, 0.7498, 0.7929], ["O", 0.978, 0.5536, 0.7029], ["Ge", 0.1137, 0.4838, 0.9459]]}, "structure_after_r2scan": {"lattice_angstrom": [[11.81, 0.0, 0.0], [0.0, 11.81, 0.0], [0.0, 0.0, 36.448]], "sites_fractional": [["In", 0.0054, 0.972, 0.401], ["In", 0.2361, 0.2718, 0.4014], ["In", 0.9666, 0.4797, 0.3901], ["In", 0.2558, 0.7521, 0.4162], ["In", 0.4993, 0.0033, 0.4069], ["In", 0.7529, 0.2307, 0.4068], ["In", 0.5142, 0.5072, 0.4066], ["In", 0.7265, 0.7715, 0.4097], ["P", 0.1194, 0.3793, 0.356], ["P", 0.3679, 0.1316, 0.3688], ["P", 0.1443, 0.8644, 0.3642], ["P", 0.379, 0.6313, 0.3693], ["P", 0.6314, 0.3693, 0.368], ["P", 0.8835, 0.1163, 0.3648], ["P", 0.6116, 0.8784, 0.3631], ["P", 0.8572, 0.639, 0.3644], ["In", 0.9941, 0.2422, 0.3219], ["In", 0.2525, 0.0031, 0.3247], ["In", 0.0017, 0.7493, 0.325], ["In", 0.2592, 0.51, 0.3241], ["In", 0.4993, 0.2501, 0.3259], ["In", 0.7496, 0.999, 0.3249], ["In", 0.4957, 0.747, 0.3239], ["In", 0.747, 0.4998, 0.3241], ["P", 0.125, 0.125, 0.2835], ["P", 0.375, 0.375, 0.2835], ["P", 0.125, 0.625, 0.2835], ["P", 0.375, 0.875, 0.2835], ["P", 0.625, 0.125, 0.2835], ["P", 0.875, 0.375, 0.2835], ["P", 0.625, 0.625, 0.2835], ["P", 0.875, 0.875, 0.2835], ["In", 0.0, 0.0, 0.243], ["In", 0.25, 0.25, 0.243], ["In", 0.0, 0.5, 0.243], ["In", 0.25, 0.75, 0.243], ["In", 0.5, 0.0, 0.243], ["In", 0.75, 0.25, 0.243], ["In", 0.5, 0.5, 0.243], ["In", 0.75, 0.75, 0.243], ["P", 0.125, 0.375, 0.2025], ["P", 0.375, 0.125, 0.2025], ["P", 0.125, 0.875, 0.2025], ["P", 0.375, 0.625, 0.2025], ["P", 0.625, 0.375, 0.2025], ["P", 0.875, 0.125, 0.2025], ["P", 0.625, 0.875, 0.2025], ["P", 0.875, 0.625, 0.2025], ["In", 0.0, 0.25, 0.162], ["In", 0.25, 0.0, 0.162], ["In", 0.0, 0.75, 0.162], ["In", 0.25, 0.5, 0.162], ["In", 0.5, 0.25, 0.162], ["In", 0.75, 0.0, 0.162], ["In", 0.5, 0.75, 0.162], ["In", 0.75, 0.5, 0.162], ["P", 0.125, 0.125, 0.1215], ["P", 0.375, 0.375, 0.1215], ["P", 0.125, 0.625, 0.1215], ["P", 0.375, 0.875, 0.1215], ["P", 0.625, 0.125, 0.1215], ["P", 0.875, 0.375, 0.1215], ["P", 0.625, 0.625, 0.1215], ["P", 0.875, 0.875, 0.1215], ["In", 0.9979, 0.999, 0.0815], ["In", 0.2574, 0.2427, 0.0813], ["In", 0.9991, 0.4985, 0.0801], ["In", 0.2512, 0.7497, 0.0813], ["In", 0.5022, 0.9978, 0.0809], ["In", 0.7539, 0.2489, 0.0809], ["In", 0.5039, 0.4991, 0.081], ["In", 0.754, 0.7421, 0.0794], ["P", 0.1246, 0.3639, 0.0441], ["P", 0.3886, 0.1271, 0.0401], ["P", 0.1185, 0.8676, 0.0412], ["P", 0.3833, 0.6303, 0.0391], ["P", 0.6344, 0.3806, 0.0409], ["P", 0.8789, 0.1251, 0.0403], ["P", 0.6237, 0.8676, 0.0397], ["P", 0.8626, 0.6062, 0.0358], ["In", 0.0064, 0.2469, 0.9966], ["In", 0.2373, 0.0112, 0.0076], ["In", 0.0139, 0.7155, 0.0038], ["In", 0.2652, 0.482, 0.0091], ["In", 0.5298, 0.248, 0.9982], ["In", 0.7444, 0.002, 0.0033], ["In", 0.4833, 0.7711, 0.9965], ["In", 0.7552, 0.4616, 0.9869], ["O", 0.819, 0.8725, 0.8322], ["O", 0.6638, 0.5037, 0.8059], ["Ge", 0.6474, 0.0948, 0.4741], ["O", 0.1737, 0.1776, 0.8151], ["O", 0.2623, 0.2374, 0.9234], ["O", 0.4534, 0.4322, 0.6534], ["Ge", 0.7041, 0.8056, 0.5022], ["O", 0.4376, 0.2031, 0.6342], ["Ge", 0.1178, 0.1961, 0.5697], ["O", 0.8476, 0.3612, 0.6784], ["O", 0.0821, 0.7116, 0.4277], ["O", 0.2225, 0.2067, 0.6036], ["Ge", 0.2466, 0.6017, 0.499], ["O", 0.8099, 0.727, 0.5803], ["O", 0.7719, 0.1177, 0.9254], ["Ge", 0.9836, 0.786, 0.782], ["Ge", 0.7418, 0.5833, 0.4698], ["O", 0.5009, 0.8573, 0.7269], ["O", 0.5502, 0.7632, 0.8631], ["O", 0.1055, 0.5645, 0.9873], ["O", 0.1375, 0.589, 0.8332], ["O", 0.0629, 0.3869, 0.8028], ["Ge", 0.9158, 0.6059, 0.7494], ["O", 0.6814, 0.9085, 0.771], ["O", 0.6129, 0.0956, 0.9751], ["Ge", 0.3428, 0.9118, 0.6193], ["Ge", 0.0269, 0.6242, 0.4605], ["Ge", 0.012, 0.3378, 0.4563], ["Ge", 0.4555, 0.7066, 0.8311], ["Ge", 0.324, 0.7904, 0.5491], ["O", 0.3824, 0.7934, 0.5933], ["Ge", 0.7808, 0.4796, 0.8944], ["Ge", 0.8355, 0.5836, 0.5863], ["O", 0.0165, 0.3006, 0.5766], ["O", 0.6837, 0.7026, 0.7302], ["O", 0.2734, 0.4539, 0.4994], ["O", 0.8588, 0.8841, 0.4215], ["Ge", 0.9297, 0.8556, 0.862], ["O", 0.5388, 0.7255, 0.9452], ["O", 0.411, 0.8361, 0.513], ["Ge", 0.2194, 0.2171, 0.8601], ["Ge", 0.343, 0.9528, 0.9364], ["Ge", 0.9275, 0.3697, 0.5455], ["O", 0.0611, 0.3416, 0.9497], ["O", 0.8767, 0.4787, 0.769], ["O", 0.6246, 0.9911, 0.6759], ["Ge", 0.8355, 0.5061, 0.6703], ["O", 0.2566, 0.4789, 0.945], ["O", 0.6291, 0.3122, 0.6089], ["O", 0.2035, 0.997, 0.9401], ["O", 0.2958, 0.0391, 0.5003], ["O", 0.1965, 0.9252, 0.6244], ["O", 0.9949, 0.1203, 0.9461], ["O", 0.0614, 0.0593, 0.5723], ["O", 0.3583, 0.8972, 0.4361], ["Ge", 0.6831, 0.0036, 0.5553], ["O", 0.1264, 0.2542, 0.4456], ["Ge", 0.4169, 0.4677, 0.6986], ["O", 0.5081, 0.0266, 0.4673], ["Ge", 0.3373, 0.3532, 0.9388], ["O", 0.7935, 0.0899, 0.8], ["Ge", 0.8923, 0.0255, 0.9308], ["O", 0.8448, 0.9304, 0.963], ["O", 0.8783, 0.6288, 0.4578], ["O", 0.1633, 0.159, 0.9852], ["O", 0.1862, 0.2803, 0.7448], ["O", 0.122, 0.1407, 0.886], ["O", 0.6377, 0.0391, 0.6001], ["O", 0.3716, 0.25, 0.4766], ["O", 0.288, 0.4523, 0.7903], ["O", 0.0336, 0.7786, 0.9527], ["Ge", 0.804, 0.4548, 0.8107], ["O", 0.7654, 0.2074, 0.7333], ["O", 0.6909, 0.5385, 0.6702], ["Ge", 0.1175, 0.9272, 0.5836], ["Ge", 0.5994, 0.7957, 0.7567], ["Ge", 0.0387, 0.7016, 0.9137], ["Ge", 0.2849, 0.389, 0.7468], ["O", 0.3974, 0.9146, 0.6629], ["O", 0.8063, 0.5381, 0.9376], ["O", 0.6613, 0.6053, 0.4296], ["O", 0.896, 0.5464, 0.6287], ["O", 0.7, 0.5241, 0.5834], ["Ge", 0.5697, 0.4761, 0.8425], ["O", 0.8975, 0.3368, 0.4239], ["O", 0.8512, 0.8419, 0.5], ["O", 0.967, 0.3353, 0.5012], ["O", 0.9482, 0.9731, 0.889], ["O", 0.363, 0.1753, 0.8581], ["Ge", 0.1807, 0.4508, 0.8236], ["O", 0.3821, 0.0211, 0.5896], ["O", 0.857, 0.5066, 0.8525], ["O", 0.0152, 0.9947, 0.4573], ["O", 0.3445, 0.405, 0.4202], ["Ge", 0.8356, 0.209, 0.7752], ["O", 0.6526, 0.8381, 0.4588], ["Ge", 0.5272, 0.8132, 0.9076], ["O", 0.9206, 0.7296, 0.885], ["O", 0.0066, 0.8359, 0.5928], ["O", 0.3583, 0.8914, 0.9806], ["O", 0.6336, 0.1029, 0.5242], ["O", 0.4475, 0.5613, 0.8391], ["O", 0.6355, 0.8705, 0.5392], ["O", 0.9217, 0.517, 0.553], ["Ge", 0.3629, 0.3947, 0.4673], ["O", 0.6512, 0.092, 0.4225], ["O", 0.8554, 0.7064, 0.7807], ["O", 0.2718, 0.489, 0.7099], ["O", 0.3882, 0.3527, 0.984], ["O", 0.7948, 0.0636, 0.4763], ["O", 0.7428, 0.442, 0.4827], ["O", 0.4942, 0.5862, 0.7111], ["O", 0.979, 0.1916, 0.7649], ["O", 0.8033, 0.3321, 0.8972], ["O", 0.8118, 0.905, 0.6352], ["Ge", 0.182, 0.7233, 0.8446], ["Ge", 0.7556, 0.2471, 0.6875], ["Ge", 0.5287, 0.8804, 0.6808], ["O", 0.6382, 0.5097, 0.8835], ["O", 0.3843, 0.8592, 0.9025], ["Ge", 0.3904, 0.9428, 0.481], ["O", 0.4291, 0.0729, 0.935], ["O", 0.8287, 0.975, 0.563], ["O", 0.5327, 0.3336, 0.8384], ["O", 0.9391, 0.9209, 0.7689], ["Ge", 0.863, 0.8611, 0.592], ["O", 0.6381, 0.3237, 0.9552], ["O", 0.3, 0.6476, 0.541], ["Ge", 0.0982, 0.2547, 0.7829], ["O", 0.1583, 0.7586, 0.8898], ["O", 0.0482, 0.5547, 0.9107], ["O", 0.3143, 0.7608, 0.8283], ["O", 0.7925, 0.313, 0.5536], ["Ge", 0.6744, 0.3848, 0.5707], ["O", 0.8024, 0.3072, 0.8087], ["O", 0.7926, 0.1403, 0.6562], ["O", 0.4417, 0.3654, 0.9058], ["O", 0.5072, 0.4468, 0.4668], ["O", 0.0509, 0.6819, 0.7552], ["O", 0.8454, 0.3055, 0.9765], ["O", 0.1975, 0.8687, 0.5478], ["Ge", 0.8066, 0.9489, 0.7909], ["O", 0.5715, 0.3788, 0.5361], ["Ge", 0.476, 0.2557, 0.8748], ["O", 0.2161, 0.3699, 0.862], ["Ge", 0.311, 0.1792, 0.5139], ["Ge", 0.5329, 0.3102, 0.6447], ["O", 0.1749, 0.2212, 0.5261], ["O", 0.6389, 0.2472, 0.4671], ["O", 0.3105, 0.6517, 0.4599], ["O", 0.0981, 0.6238, 0.5024], ["Ge", 0.1466, 0.1413, 0.9351], ["O", 0.0537, 0.8101, 0.8265], ["O", 0.5827, 0.7548, 0.661], ["Ge", 0.8797, 0.9452, 0.4664], ["Ge", 0.6146, 0.6449, 0.6916], ["Ge", 0.3632, 0.1663, 0.5952], ["O", 0.425, 0.3569, 0.7319], ["O", 0.0527, 0.4821, 0.4431], ["Ge", 0.7193, 0.0204, 0.6403], ["Ge", 0.7637, 0.2643, 0.9375], ["O", 0.5851, 0.1707, 0.8926], ["O", 0.6118, 0.2803, 0.6837], ["O", 0.6965, 0.6577, 0.5084], ["O", 0.6173, 0.932, 0.9139], ["O", 0.4006, 0.2127, 0.5511], ["Ge", 0.6158, 0.3704, 0.491], ["Ge", 0.5788, 0.0688, 0.9279], ["O", 0.5174, 0.7288, 0.789], ["O", 0.9059, 0.5917, 0.7023], ["Ge", 0.1026, 0.4785, 0.9474]]}, "definitions": "The barrier for holes is the channel's valence edge less the insulator's, and that for electrons is the insulator's conduction edge less the channel's. By our own rule, the glass's valence edge passes over one filled level for every 20 anions, which in oxides usually puts it 0.2 to 0.7 eV under the highest, and with nitrogen can put it further. Its conduction edge passes over up to as many empty levels that are spread over fewer than ten atoms.", "run_times": ["r²SCAN and HSE06 on the channel's crystal in our DFT code (8 atoms): 28 s on 16 vCPUs (AMD EPYC).", "melt, quench and vibrations of the glass with PET-MAD, 6 runs (114 atoms): 2,234 to 2,953 s each on 4 vCPUs (AMD EPYC).", "r²SCAN relaxation of the glass in our DFT code, 6 runs (114 atoms): 148 to 634 s each on 16 vCPUs (AMD EPYC, Intel Xeon).", "levels of the glass in our DFT code, once with HSE06 and twice with dielectric-dependent PBE0, 6 runs (114 atoms): 408 to 4,064 s each on 16 vCPUs (AMD EPYC, Intel Xeon).", "melt and quench of the insulator on the channel with PET-MAD, 10 runs (259 atoms): 1,018 to 1,522 s each on 16 vCPUs (AMD EPYC, Intel Xeon).", "r²SCAN relaxation of the stack in our DFT code, 10 runs (259 atoms): 224 to 1,243 s each on 16 vCPUs (AMD EPYC, Intel Xeon)."]}